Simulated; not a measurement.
{"formula": "Mg3Ag7Zn2", "space_group": "I4/mmm", "property": "orbital make-up of the electronic states", "method": {"name": "r²SCAN, with Löwdin's projections of the states", "program": "our DFT code", "known_error": "In our tests on 61 crystals, our DFT code and VASP agreed within 0.05 eV on a centre and 1 point on a share nine times in ten, but another choice of orbitals often changes a share by 10 to 60% of itself, and typically moves a centre by 0.1 eV, or by 0.3 for an early metal's d and 0.7 for a metal's p."}, "notes": ["Our DFT code projects the states on free atoms' orbitals, made orthogonal by Löwdin's method, and our own script averages over energy, so counts and shares are approximate.", "A shell's centre is the mean energy of the middle 80% of its filled states, over all its element's atoms, and its marks are the means around their 10% and 90% points. Its count includes its share of the bonds, so a formally empty shell has one too.", "In our tests against measurement (in arXiv:1505.05245 and arXiv:2007.11150), r²SCAN put the d states of Zn and Cd 1.6 to 3.2 eV too high.", "Energies are from the Fermi level, and states are counted down to −12 eV, or −17 for Zn 3d. A shell may have gaps between its marks, so its centre is a mean and needn't be a level. Weight in a distant band can pull a mark far out, and the centre too.", "Densities of states are of both spins, and are converged to about 5%, except beside narrow peaks and in dips. Those at the Fermi level are averaged over about 0.1 eV, so beside a steep edge they take in its tail."], "caution": "Some of these results are doubtful; see the notes after them.", "values": {"filled_shells": {"Ag 4d": {"electrons_per_atom": 9.9, "centre_eV": -5.27, "lower_mark_eV": -6.3, "upper_mark_eV": -4.2}, "Zn 3d": {"electrons_per_atom": 10.0, "centre_eV": -7.71, "lower_mark_eV": -7.8, "upper_mark_eV": -7.2}}, "states_at_the_fermi_level_per_eV_per_atom": 0.28, "mean_states_per_eV_per_atom_in_ranges_from_the_fermi_level": {"−1.5 to 0 eV": 0.28, "−0.3 to 0 eV": 0.28, "0 to 0.3 eV": 0.27, "0 to 1.5 eV": 0.24}, "shares_at_the_fermi_level_percent": {"Ag 4d": 7, "the rest": 93}, "states_at_the_fermi_level_per_eV_per_atom_of_its_element": {"Ag 4d": 0.035, "Zn 3d": 0.005}}, "structure": {"cell": {"a": 4.196, "c": 23.091}, "sites": [["Mg", "2a", 0, 0, 0], ["Mg", "4e", 0, 0, 0.1686], ["Ag", "2b", 0, 0, 0.5], ["Ag", "4d", 0, 0.5, 0.25], ["Ag", "8g", 0, 0.5, 0.0873], ["Zn", "4e", 0, 0, 0.3318]], "relaxed_in": "r²SCAN", "starting_structure": "a calculated one from the Alexandria database"}, "ground_state": {"method": "r²SCAN", "program": "our DFT code", "energy_above_hull_meV_per_atom": 14, "magnetic_order": "none"}, "notes_on_the_results": {"notes": ["Within 1.5 eV of the Fermi level the density of states, per eV and atom and averaged over about 0.1 eV, is highest (0.30) at −1.40 eV. Within 1.5 eV of the Fermi level it is lowest (0.19) at +1.30 eV.", "The rest of the states lies in shells that aren't named, such as most elements' outer s, or in no orbital, as between the atoms. At the Fermi level it is so large that the named shells are a poor description. Most metals' empty p shells aren't projected on, so their neighbours' counts and shares take in part of that weight.", "The remaining notes are on the crystal's structure and ground state.", "The crystal's relaxation began in space group C2/m with 12 atoms in the primitive cell, and ended within 0.03 Å of the higher symmetry of space group I4/mmm."]}, "run_times": {"this_property": ["Our DFT code, r²SCAN single point with density of states (12 atoms, 243 k-points, 1,536-point k-mesh for the density of states): 78 s on 16 vCPUs (AMD EPYC)."]}}